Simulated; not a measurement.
{"fragment": "CH3CH", "formula": "C2H4", "face": "Ir(111)", "about": "Part of a network of reactions for the thermal atomic layer deposition of Ir on itself. The slab was cut from the crystal at rev-vdW-DF2's lattice (a = 3.859 Å), and is 11.1 Å thick, with its lowest 67% of atoms held. In rev-vdW-DF2's tests of this slab with Cl, CO and an adatom, a finer k-mesh than the energies' moved an energy of adsorption by up to 0.02 eV (1.0%), a wider cell (where the site was the same) by 0.05 eV (2.3%), and more held layers by 0.06 eV (2.9%), where the percentages are of those energies' mean size.", "method": "Plane-wave PAW DFT. rev-vdW-DF2 made the structures and vibrations, from starts that learned potentials proposed, and r²SCAN+rVV10, optB88-vdW and RPBE are single points on those structures. optB88-vdW is close kin to rev-vdW-DF2, so their agreement shows little, and RPBE has no dispersion, so it binds large fragments too weakly. A star marks what is adsorbed. Each fragment is alone in its cell on a clean face, where a film that grows is crowded and rough. Energies are electronic, with no zero-point energy unless they say so. The slab is Ir96, with its lowest 64 atoms held, in a cell of 1.03 nm² by 27.5 Å, with a dipole correction. Its k-mesh is 2×2 shifted for structures and 3×3 shifted for energies, which are extrapolated from a Gaussian smearing of 0.2 eV. Each energy had a search for lower electronic states. rev-vdW-DF2's also tested for a magnet, and the other methods have spin only where it found one. Free molecules and solids were relaxed in rev-vdW-DF2 too, in cells and meshes of their own, and each method has one cutoff for them and the slab. Atoms count as bonded within 1.22 times the sum of their covalent radii plus 0.1 Å, and hollows of different stacking aren't told apart. Wavenumbers are with the slab held still, so by the reduced mass the stretch of a bond to one of its atoms is too low, by up to about half where that atom is much the lighter.", "search": "The learned potential PET-MAD relaxed 40 starts, which were made by docking it at random sites. It then tried 16 changes to the lowest. Another learned potential relaxed 96 more starts. DFT relaxed 3 of the proposed structures.", "known_errors": ["Against 9 binding energies of H, O and small molecules on Ru, Rh and Ir, derived from measurements, the mean absolute error was 0.33 eV (29% of the mean size) in rev-vdW-DF2, 0.49 (43%) in r²SCAN+rVV10, 0.33 (29%) in optB88-vdW and 0.29 (25%) in RPBE. In rev-vdW-DF2, all of them were too strong. RPBE's error is mostly that of NH₃ and two alkanes, which it binds too weakly or not at all. In rev-vdW-DF2, 7 differences between them of over 0.2 eV (0.61 on average) were 25% off, and 100% had the right sign. So rev-vdW-DF2 missed our pass mark (0.2 eV and 25%, with differences under 50% off and 85% right in sign). Trends between faces are barely tested. No measured case had a halogen, a precursor or a large ligand, or was on Mo or a compound.", "A random 75 early fragments were searched again, about three times as hard and from another seed. In rev-vdW-DF2 that found a state over 0.1 eV lower (3% of a mean formation energy) in 6 of them, by at most 0.8 eV. The larger ones among them had had about 50 to 65 starts on PET-MAD, where later ones have 112."], "first_starts_that_became_something_else_on_PET-MAD": {"CH3C* + H*": 8, "CH2CH* + H*": 1, "C2H2* + 2 H*": 1}, "formation_energy_eV": {"reaction": "2 CH4(g) → CH3CH* + 2 H2(g)", "rev-vdW-DF2": 1.12, "r²SCAN+rVV10": 1.15, "optB88-vdW": 1.15, "RPBE": 1.94, "range": "0.82 eV, 61% of their mean size (0.03 eV without RPBE)", "signs": "agree"}, "in_rev-vdW-DF2": {"bonded": "C to 2 Ir", "bonds_to_the_slab_Å": {"C1–Ir(s)": [2.09, 2.09]}, "own_bonds_Å": {"C1–H2": 1.1, "C1–C3": 1.51, "C3–H4": 1.12, "C3–H5": 1.1, "C3–H6": 1.1}, "bader_charge_e": -0.13, "bader_charges_e": {"C1": -0.23, "H2": 0.03, "C3": 0.02, "H4": -0.01, "H5": 0.03, "H6": 0.03}, "work_function_eV": {"clean": 5.75, "with_it": 5.24}, "d_band_centre_of_the_bonded_atoms_when_clean_eV": -2.13, "largest_move_of_a_slab_atom_Å": 0.13, "wavenumbers_cm-1": "86 154 234 273 347 504 778 922 947 1017 1225 1342 1346 1401 2731 2897 2927 2973", "poses_and_their_eV_above_it_on_the_structures_mesh": [["C to 2 Ir", 0.0], ["C to 1 Ir", 0.35]], "structure_Å": "C1 0.00 0.00 1.72; H2 -0.84 -0.48 2.25; C3 0.98 0.56 2.72; H4 1.86 1.07 2.25; H5 1.39 -0.24 3.36; H6 0.50 1.32 3.36; Ir(s) 0.67 -1.17 0.12; Ir(s) -0.68 1.17 0.13"}, "run_times": ["a search for a fragment's poses with the learned potential PET-MAD (102 atoms): 210 s on 16 vCPUs (AMD EPYC).", "relaxations with a learned potential, and not DFT (102 atoms): 13 s on one shared H100.", "rev-vdW-DF2 relaxation of a slab, 4 runs (96 to 102 atoms): 58 to 175 s each on 16 vCPUs (AMD EPYC).", "rev-vdW-DF2 single point on a slab, with a search for lower electronic states, 3 runs (96 to 102 atoms): 30 to 464 s each on 16 vCPUs (AMD EPYC).", "r²SCAN+rVV10 single point on a slab, with a search for lower electronic states, 2 runs (96 to 102 atoms): 201 to 206 s each on 16 vCPUs (AMD EPYC).", "optB88-vdW single point on a slab, with a search for lower electronic states, 2 runs (96 to 102 atoms): 52 to 95 s each on 16 vCPUs (AMD EPYC).", "RPBE single point on a slab, with a search for lower electronic states, 2 runs (96 to 102 atoms): 39 to 54 s each on 16 vCPUs (AMD EPYC).", "rev-vdW-DF2 force constants of an adsorbate by finite differences in the DFT code (102 atoms): 779 s on 16 vCPUs (AMD EPYC)."]}